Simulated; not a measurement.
{"subject": "A step of wet etching: the Si–O bond of SiF₃–OAs(OH)₂, attacked in water by H₃PO₄, with 3 further water molecules", "context": "The cluster is a free molecule that stands for one site of arsenic-doped oxide, with no lattice to hold it. The etchant is met in hot phosphoric acid. Clusters and etchants are crossed systematically, so this needn't be a workable etch, and one step's rate isn't a film's etch rate.", "cluster_smiles": "O[As](O)[O:2][Si:1](F)(F)F", "etchant_smiles": "[OH:3]P(O)(O)=O", "numbered_atoms": "1 is the centre, 2 leaves it, and 3 or an atom like it attacks. Protons on N, O, S and halogens are free to move, so the names are of the starting forms.", "total_charge": 0, "method": {"search": "A learned potential (OrbMol-v2), with a correction for the solvent that we fitted to DFT, searched at random for the complexes, intermediates and saddles, with protons passing directly or by way of the other molecules. It kept only paths on which the named etchant breaks the named bond, though a water may bind the centre too, and which leave the cluster's other bonds whole. So an attack by another of the molecules, on another bond or on a capping group may be faster. Most of that search ran on a quicker network that we taught to copy the potential, which then refined the lowest. All structures are closed shells, so no path by way of radicals, or of the solid's own electrons and holes, was searched.", "structures_and_vibrations": "B3LYP-D4 in PySCF, in a C-PCM continuum of water with SMD's radii (but at least 2 Å for metals), then converged the lowest candidates, followed each saddle downhill to both its ends by relaxations in short steps, and gave the vibrations, by differences of its forces. Its basis is def2-SVP on H to F, and def2-TZVP on heavier atoms without the main groups' f functions, with diffuse functions on N, chalcogens and halogens. Every structure, vibration and energy here is from DFT or beyond. ", "energies": "Final energies are single points by PySCF, in the def2-TZVPD basis with density fitting, in SMD's continuum of water at 25 °C, with SMD18's radii for Br and I and at least 2 Å for each metal. Elements past Kr have def2's scalar-relativistic core potentials, and there is no other relativity, no spin–orbit coupling and no counterpoise correction. The second continuum is C-PCM, with 1.2 times the van der Waals radii (1.32 Å for H, and at least 2.4 Å for metals) and no surface tensions. The values in a vacuum are on the same structures. There most ions with two or more negative charges don't bind their last electrons, which only the basis holds in. CCSD(T) is a composite estimate of its basis limit in a vacuum, with ωB97M-V's solvation energy added: Hartree–Fock in quadruple zeta, MP2's correlation extrapolated from triple and quadruple zeta (both by PySCF), and Psi4's DLPNO-CCSD(T) less its local MP2 in triple zeta, with its normal cut-offs, but for a tight one on pairs and looser ones on triples. The bases are jun-cc-pV(n+d)Z for H, B to F and Al to Cl, cc-pwCVnZ for the d block, and aug-cc-pwCVnZ less its highest diffuse shell for the heavier p block, with core potentials from Cu on. The d block's outer cores and the heavier p block's d shells are correlated, and other cores are frozen. On 14 small reactions of ours, the local approximation was 0.014 eV (0.6% of their mean size) from canonical CCSD(T) on average, and at most 0.04 eV (3%), and bound every complex a little too weakly.", "charges_and_bond_orders": "Charges, Wiberg's bond orders (both in intrinsic atomic orbitals) and frontier levels are ωB97M-V's in SMD. Atoms are numbered by their lines in that point's own structure, and angles are in degrees.", "free_energies": "A free energy adds to each method's energy the zero-point and thermal terms of a rigid rotor and harmonic oscillator, with Grimme's free-rotor entropy for soft modes, at 1 mol/L. Each state is the lowest arrangement that was found for it, with no symmetry number or entropy of conformers, so values are for one bond. Changes of conformer and of hydrogen bonds, the moves of protons away from an intermediate's centre or within the reactants' and products' complexes, and a metal's uptake of water are all taken to be fast.", "barriers_and_rates": "The barrier is the largest rise in free energy along the path, from the separate reactants, their complex, or any intermediate that is reached before that rise's top. B3LYP-D4, with estimated thermal terms, judges which minima off the path are so reached. But where such a minimum seemed deep enough to raise the barrier, and its way in lay within about 30 kJ/mol of that top, ωB97M-V at 25 °C settles it for all methods. Every method's barrier is along the path that is lowest by ωB97M-V, which needn't be its own lowest. Rates are Eyring's, with no tunnelling or recrossing. The continuum is that of pure water at 25 °C at every temperature, which is a rough stand-in for a hot or concentrated bath, and its own entropy is counted in the energy. Bringing molecules together costs a gas's entropy here, so a barrier from the separate reactants probably grows too fast with temperature, by roughly 15 kJ/mol in 100 K, and these rates give no reliable activation energy."}, "known_errors": "These calculations missed their check against measurements, in every method. On 31 measured rates of molecules in water, ωB97M-V's barriers are 13 kJ/mol (17%) off on average, which is over a hundredfold in rate. It orders 49 of 53 clearly different pairs of molecules' rates rightly, but its differences are about as far off as the measured ones are large. Against 19 etch rates of Si, Ge and their compounds, each taken as one site's barrier, it's 27 kJ/mol (30%) off, and orders only 16 of 21 clear pairs rightly, so it doesn't predict selectivities. Its 22 activation energies are 30 kJ/mol (51%) too low on average. No molecule tested an oxidation, fluoride's attack on Si, or any bond of Si or Ge but Si–O, and nothing tested HfO₂, ZrO₂, a low-k film or any III–V compound but AlN. For Si–O bonds, ωB97M-V's barriers are 13 kJ/mol (19%) too high on average for four methylsiloxanes with H₃O⁺ and OH⁻, but 30 (30%) too low against six etch rates of silica. In our own tests, three new searches in place of the one, with an earlier and less thorough way of following them up, moved 102 barriers by 4 kJ/mol (6%) on average, 13 of them by over 10, and by at most 26. Converging and vibrating the structures again in a triple-zeta basis on every atom moved 21 smaller cases' barriers by 1.2 kJ/mol (1.4%) on average, and by at most 4. The forces leave out the grid's response. Adding it, on a finer grid, moved 34 structures' free energies by 0.3 kJ/mol on average (0.4% of a typical barrier), and by at most 3.", "separate_reactants": {"about": "The zero of every level is the cluster alone at 1 mol/L, and the etchant together with its waters at 1 mol/L, each in the continuum.", "cluster": {"centre": "Si5", "centre's_charge": 2.1, "centre's_neighbours": [{"atoms": "Si5–O4", "group": "O(As), which leaves", "length_ang": 1.585, "bond_order": 0.85, "charge": -0.98, "hydrogen_bonds_accepted": 0}, {"atoms": "Si5–F6", "group": "F", "length_ang": 1.59, "bond_order": 0.65, "charge": -0.57, "hydrogen_bonds_accepted": 0, "angle_from_the_leaving_atom": 114}, {"atoms": "Si5–F7", "group": "F", "length_ang": 1.59, "bond_order": 0.65, "charge": -0.57, "hydrogen_bonds_accepted": 0, "angle_from_the_leaving_atom": 110}, {"atoms": "Si5–F8", "group": "F", "length_ang": 1.59, "bond_order": 0.65, "charge": -0.57, "hydrogen_bonds_accepted": 0, "angle_from_the_leaving_atom": 114}], "highest_filled_eV": -10.45, "lowest_empty_eV": 0.777}, "etchant_with_its_waters": {"molecules": "H₃PO₄ + 3 H₂O", "highest_filled_eV": -11.023, "imaginary_modes_counted_as_real_per_cm": ["14i"]}}, "mechanism": "associative: the centre takes a new group, and the bond breaks afterwards", "lowest_path_found": [{"point": "the reactants' complex", "molecules": "AsSiH₂O₃F₃ + H₃PO₄ + 3 H₂O", "free_energy_at_25_C_kJ_per_mol": {"ωB97M-V": 15.0, "PBE0-D3(BJ)": 7.8, "r²SCAN-D4": 5.7, "LC-ωPBE-D3(BJ)": 13.3, "ωB97M-V in C-PCM": 16.1}, "energy_without_thermal_terms_by_ωB97M-V_kJ_per_mol": -51.2, "centre": "Si5", "centre's_charge": 2.1, "centre's_neighbours": [{"atoms": "Si5–O4", "group": "O(As), which leaves", "length_ang": 1.578, "bond_order": 0.86, "charge": -0.97, "hydrogen_bonds_accepted": 0}, {"atoms": "Si5–F6", "group": "F", "length_ang": 1.587, "bond_order": 0.65, "charge": -0.57, "hydrogen_bonds_accepted": 0, "angle_from_the_leaving_atom": 114}, {"atoms": "Si5–F7", "group": "F", "length_ang": 1.59, "bond_order": 0.65, "charge": -0.57, "hydrogen_bonds_accepted": 0, "angle_from_the_leaving_atom": 114}, {"atoms": "Si5–F8", "group": "F", "length_ang": 1.592, "bond_order": 0.65, "charge": -0.57, "hydrogen_bonds_accepted": 0, "angle_from_the_leaving_atom": 111}]}, {"point": "saddle 1", "what": "Between the two ends of its descents, Si5–O11 forms.", "unstable_mode_per_cm": "174i", "that_mode_mostly_changes": ["Si5–O11"], "free_energy_at_25_C_kJ_per_mol": {"ωB97M-V": 26.6, "PBE0-D3(BJ)": 23.5, "r²SCAN-D4": 20.2, "LC-ωPBE-D3(BJ)": 26.4, "ωB97M-V in C-PCM": 24.6}, "energy_without_thermal_terms_by_ωB97M-V_kJ_per_mol": -42.7, "centre": "Si5", "centre's_charge": 2.04, "centre's_neighbours": [{"atoms": "Si5–O4", "group": "O(As), which leaves", "length_ang": 1.602, "bond_order": 0.79, "charge": -0.97, "hydrogen_bonds_accepted": 0}, {"atoms": "Si5–F6", "group": "F", "length_ang": 1.6, "bond_order": 0.63, "charge": -0.57, "hydrogen_bonds_accepted": 0, "angle_from_the_leaving_atom": 118}, {"atoms": "Si5–F7", "group": "F", "length_ang": 1.602, "bond_order": 0.63, "charge": -0.58, "hydrogen_bonds_accepted": 0, "angle_from_the_leaving_atom": 120}, {"atoms": "Si5–F8", "group": "F", "length_ang": 1.634, "bond_order": 0.59, "charge": -0.61, "hydrogen_bonds_accepted": 0, "angle_from_the_leaving_atom": 102}, {"atoms": "Si5–O11", "group": "O(P)", "length_ang": 2.251, "bond_order": 0.23, "charge": -0.99, "hydrogen_bonds_accepted": 1, "angle_from_the_leaving_atom": 85}]}, {"point": "intermediate 1", "what": "an adduct", "molecules": "AsSiH₄PO₇F₃⁻ + H₃O⁺ + 2 H₂O", "free_energy_at_25_C_kJ_per_mol": {"ωB97M-V": 15.6, "PBE0-D3(BJ)": 11.4, "r²SCAN-D4": 7.2, "LC-ωPBE-D3(BJ)": 10.7, "ωB97M-V in C-PCM": 16.7}, "energy_without_thermal_terms_by_ωB97M-V_kJ_per_mol": -61.6, "centre": "Si5", "centre's_charge": 2.0, "centre's_neighbours": [{"atoms": "Si5–O4", "group": "O(As), which leaves", "length_ang": 1.647, "bond_order": 0.71, "charge": -0.96, "hydrogen_bonds_accepted": 0}, {"atoms": "Si5–F6", "group": "F", "length_ang": 1.631, "bond_order": 0.6, "charge": -0.6, "hydrogen_bonds_accepted": 0, "angle_from_the_leaving_atom": 122}, {"atoms": "Si5–F7", "group": "F", "length_ang": 1.639, "bond_order": 0.58, "charge": -0.59, "hydrogen_bonds_accepted": 1, "angle_from_the_leaving_atom": 119}, {"atoms": "Si5–F8", "group": "F", "length_ang": 1.692, "bond_order": 0.53, "charge": -0.64, "hydrogen_bonds_accepted": 0, "angle_from_the_leaving_atom": 94}, {"atoms": "Si5–O13", "group": "O(P)", "length_ang": 1.784, "bond_order": 0.5, "charge": -0.98, "hydrogen_bonds_accepted": 0, "angle_from_the_leaving_atom": 91}]}, {"point": "saddle 2", "what": "Between the two ends of its descents, Si5–O14 forms.", "unstable_mode_per_cm": "63i", "that_mode_mostly_changes": ["Si5–O14"], "free_energy_at_25_C_kJ_per_mol": {"ωB97M-V": 39.7, "PBE0-D3(BJ)": 39.4, "r²SCAN-D4": 31.2, "LC-ωPBE-D3(BJ)": 37.7, "ωB97M-V in C-PCM": 37.0}, "energy_without_thermal_terms_by_ωB97M-V_kJ_per_mol": -40.6, "centre": "Si5", "centre's_charge": 1.98, "centre's_neighbours": [{"atoms": "Si5–O4", "group": "O(As), which leaves", "length_ang": 1.681, "bond_order": 0.64, "charge": -0.96, "hydrogen_bonds_accepted": 0}, {"atoms": "Si5–F6", "group": "F", "length_ang": 1.652, "bond_order": 0.57, "charge": -0.61, "hydrogen_bonds_accepted": 0, "angle_from_the_leaving_atom": 152}, {"atoms": "Si5–F7", "group": "F", "length_ang": 1.677, "bond_order": 0.54, "charge": -0.63, "hydrogen_bonds_accepted": 0, "angle_from_the_leaving_atom": 91}, {"atoms": "Si5–F8", "group": "F", "length_ang": 1.634, "bond_order": 0.58, "charge": -0.61, "hydrogen_bonds_accepted": 0, "angle_from_the_leaving_atom": 106}, {"atoms": "Si5–O13", "group": "O(P)", "length_ang": 1.781, "bond_order": 0.51, "charge": -0.98, "hydrogen_bonds_accepted": 0, "angle_from_the_leaving_atom": 88}, {"atoms": "Si5–O14", "group": "OH₂", "length_ang": 2.693, "bond_order": 0.09, "charge": -0.71, "hydrogen_bonds_accepted": 1, "angle_from_the_leaving_atom": 75}]}, {"point": "intermediate 2", "what": "an adduct", "molecules": "AsSiH₆PO₈F₃⁻ + H₃O⁺ + H₂O", "free_energy_at_25_C_kJ_per_mol": {"ωB97M-V": 25.3, "PBE0-D3(BJ)": 29.5, "r²SCAN-D4": 18.8, "LC-ωPBE-D3(BJ)": 22.6, "ωB97M-V in C-PCM": 27.3}, "energy_without_thermal_terms_by_ωB97M-V_kJ_per_mol": -61.7, "centre": "Si5", "centre's_charge": 1.94, "centre's_neighbours": [{"atoms": "Si5–O4", "group": "O(As), which leaves", "length_ang": 1.716, "bond_order": 0.57, "charge": -0.96, "hydrogen_bonds_accepted": 0}, {"atoms": "Si5–F6", "group": "F", "length_ang": 1.679, "bond_order": 0.52, "charge": -0.64, "hydrogen_bonds_accepted": 0, "angle_from_the_leaving_atom": 169}, {"atoms": "Si5–F7", "group": "F", "length_ang": 1.693, "bond_order": 0.52, "charge": -0.65, "hydrogen_bonds_accepted": 0, "angle_from_the_leaving_atom": 93}, {"atoms": "Si5–F8", "group": "F", "length_ang": 1.676, "bond_order": 0.53, "charge": -0.64, "hydrogen_bonds_accepted": 0, "angle_from_the_leaving_atom": 97}, {"atoms": "Si5–O13", "group": "O(P)", "length_ang": 1.811, "bond_order": 0.47, "charge": -0.97, "hydrogen_bonds_accepted": 0, "angle_from_the_leaving_atom": 89}, {"atoms": "Si5–O14", "group": "OH₂", "length_ang": 1.943, "bond_order": 0.36, "charge": -0.69, "hydrogen_bonds_accepted": 0, "angle_from_the_leaving_atom": 85}]}, {"point": "saddle 3", "what": "Between the two ends of its descents, H25 moves from O16 to O4.", "unstable_mode_per_cm": "583i", "that_mode_mostly_changes": ["O4–H25", "O16–H25"], "free_energy_at_25_C_kJ_per_mol": {"ωB97M-V": 23.3, "PBE0-D3(BJ)": 24.1, "r²SCAN-D4": 12.5, "LC-ωPBE-D3(BJ)": 16.7, "ωB97M-V in C-PCM": 30.3}, "energy_without_thermal_terms_by_ωB97M-V_kJ_per_mol": -48.3, "note": "By ωB97M-V, with the thermal terms, it lies under a neighbouring minimum, and so is no barrier from that side.", "centre": "Si5", "centre's_charge": 1.94, "centre's_neighbours": [{"atoms": "Si5–O4", "group": "O(As), which leaves", "length_ang": 1.832, "bond_order": 0.47, "charge": -0.84, "hydrogen_bonds_accepted": 1}, {"atoms": "Si5–F6", "group": "F", "length_ang": 1.667, "bond_order": 0.53, "charge": -0.63, "hydrogen_bonds_accepted": 0, "angle_from_the_leaving_atom": 90}, {"atoms": "Si5–F7", "group": "F", "length_ang": 1.672, "bond_order": 0.54, "charge": -0.64, "hydrogen_bonds_accepted": 0, "angle_from_the_leaving_atom": 176}, {"atoms": "Si5–F8", "group": "F", "length_ang": 1.676, "bond_order": 0.52, "charge": -0.64, "hydrogen_bonds_accepted": 0, "angle_from_the_leaving_atom": 87}, {"atoms": "Si5–O13", "group": "O(P)", "length_ang": 1.749, "bond_order": 0.54, "charge": -0.97, "hydrogen_bonds_accepted": 0, "angle_from_the_leaving_atom": 91}, {"atoms": "Si5–O14", "group": "OH₂", "length_ang": 1.924, "bond_order": 0.38, "charge": -0.68, "hydrogen_bonds_accepted": 0, "angle_from_the_leaving_atom": 87}], "other_changing_bonds": [{"atoms": "O4–H25", "length_ang": 1.244, "bond_order": 0.38}, {"atoms": "O16–H25", "length_ang": 1.178, "bond_order": 0.45}], "other_imaginary_modes_counted_as_real_per_cm": ["134i"]}, {"point": "intermediate 3", "what": "an adduct", "molecules": "AsSiH₇PO₈F₃ + 2 H₂O", "free_energy_at_25_C_kJ_per_mol": {"ωB97M-V": 18.0, "PBE0-D3(BJ)": 22.8, "r²SCAN-D4": 15.0, "LC-ωPBE-D3(BJ)": 16.0, "ωB97M-V in C-PCM": 29.7}, "energy_without_thermal_terms_by_ωB97M-V_kJ_per_mol": -65.9, "centre": "Si5", "centre's_charge": 1.96, "centre's_neighbours": [{"atoms": "Si5–O4", "group": "OH(As), which leaves", "length_ang": 1.865, "bond_order": 0.42, "charge": -0.76, "hydrogen_bonds_accepted": 0}, {"atoms": "Si5–F6", "group": "F", "length_ang": 1.687, "bond_order": 0.51, "charge": -0.6, "hydrogen_bonds_accepted": 1, "angle_from_the_leaving_atom": 87}, {"atoms": "Si5–F7", "group": "F", "length_ang": 1.665, "bond_order": 0.55, "charge": -0.63, "hydrogen_bonds_accepted": 0, "angle_from_the_leaving_atom": 179}, {"atoms": "Si5–F8", "group": "F", "length_ang": 1.674, "bond_order": 0.53, "charge": -0.63, "hydrogen_bonds_accepted": 0, "angle_from_the_leaving_atom": 88}, {"atoms": "Si5–O13", "group": "O(P)", "length_ang": 1.741, "bond_order": 0.53, "charge": -0.98, "hydrogen_bonds_accepted": 0, "angle_from_the_leaving_atom": 90}, {"atoms": "Si5–O14", "group": "OH₂", "length_ang": 1.845, "bond_order": 0.43, "charge": -0.7, "hydrogen_bonds_accepted": 0, "angle_from_the_leaving_atom": 86}]}, {"point": "saddle 4", "what": "Between the two ends of its descents, Si5–O4 breaks.", "unstable_mode_per_cm": "64i", "that_mode_mostly_changes": ["O4–Si5"], "free_energy_at_25_C_kJ_per_mol": {"ωB97M-V": 45.2, "PBE0-D3(BJ)": 44.6, "r²SCAN-D4": 37.7, "LC-ωPBE-D3(BJ)": 43.4, "ωB97M-V in C-PCM": 52.0}, "energy_without_thermal_terms_by_ωB97M-V_kJ_per_mol": -32.5, "centre": "Si5", "centre's_charge": 2.02, "centre's_neighbours": [{"atoms": "Si5–O4", "group": "OH(As), which leaves", "length_ang": 2.866, "bond_order": 0.07, "charge": -0.79, "hydrogen_bonds_accepted": 1}, {"atoms": "Si5–F6", "group": "F", "length_ang": 1.652, "bond_order": 0.56, "charge": -0.62, "hydrogen_bonds_accepted": 0, "angle_from_the_leaving_atom": 81}, {"atoms": "Si5–F7", "group": "F", "length_ang": 1.674, "bond_order": 0.53, "charge": -0.61, "hydrogen_bonds_accepted": 1, "angle_from_the_leaving_atom": 84}, {"atoms": "Si5–F8", "group": "F", "length_ang": 1.615, "bond_order": 0.61, "charge": -0.6, "hydrogen_bonds_accepted": 0, "angle_from_the_leaving_atom": 176}, {"atoms": "Si5–O13", "group": "O(P)", "length_ang": 1.692, "bond_order": 0.62, "charge": -0.97, "hydrogen_bonds_accepted": 0, "angle_from_the_leaving_atom": 79}, {"atoms": "Si5–O14", "group": "OH₂", "length_ang": 1.773, "bond_order": 0.53, "charge": -0.71, "hydrogen_bonds_accepted": 0, "angle_from_the_leaving_atom": 72}]}, {"point": "the products' complex", "molecules": "SiH₄PO₅F₃ + AsH₃O₃ + 2 H₂O", "free_energy_at_25_C_kJ_per_mol": {"ωB97M-V": 29.0, "PBE0-D3(BJ)": 21.8, "r²SCAN-D4": 17.2, "LC-ωPBE-D3(BJ)": 22.7, "ωB97M-V in C-PCM": 39.9}, "energy_without_thermal_terms_by_ωB97M-V_kJ_per_mol": -44.2, "centre": "Si5", "centre's_charge": 2.04, "centre's_neighbours": [{"atoms": "Si5–O4", "group": "OH(As), which leaves", "length_ang": 4.22, "bond_order": 0, "charge": -0.8, "hydrogen_bonds_accepted": 1}, {"atoms": "Si5–F6", "group": "F", "length_ang": 1.668, "bond_order": 0.54, "charge": -0.63, "hydrogen_bonds_accepted": 0}, {"atoms": "Si5–F7", "group": "F", "length_ang": 1.699, "bond_order": 0.5, "charge": -0.61, "hydrogen_bonds_accepted": 1}, {"atoms": "Si5–F8", "group": "F", "length_ang": 1.623, "bond_order": 0.62, "charge": -0.59, "hydrogen_bonds_accepted": 0}, {"atoms": "Si5–O13", "group": "O(P)", "length_ang": 1.667, "bond_order": 0.64, "charge": -0.98, "hydrogen_bonds_accepted": 0}, {"atoms": "Si5–O14", "group": "OH₂", "length_ang": 1.712, "bond_order": 0.58, "charge": -0.74, "hydrogen_bonds_accepted": 0}]}], "barrier": {"at_25_C_kJ_per_mol": {"ωB97M-V": 45.2, "PBE0-D3(BJ)": 44.6, "r²SCAN-D4": 37.7, "LC-ωPBE-D3(BJ)": 43.4, "ωB97M-V in C-PCM": 52.0}, "range_over_the_methods_kJ_per_mol": 14.3, "that_range_as_percent_of_ωB97M-V's_barrier": 32, "by_ωB97M-V_it_runs": "from the separate reactants to saddle 4", "its_parts_by_ωB97M-V_kJ_per_mol": {"energy_in_a_vacuum": -2.4, "the_continuum": -30.1, "zero_point_energy": 12.5, "thermal_enthalpy": -6.6, "minus_T_times_entropy": 71.8}, "the_same_rise_by_the_structures'_B3LYP-D4_kJ_per_mol": 34.0}, "rates": [{"celsius": 25, "barrier_by_ωB97M-V_kJ_per_mol": 45.2, "log10_of_the_rate_per_second_with_1_mol_per_L_of_etchant": {"ωB97M-V": 4.9, "PBE0-D3(BJ)": 5.0, "r²SCAN-D4": 6.2, "LC-ωPBE-D3(BJ)": 5.2, "ωB97M-V in C-PCM": 3.7}, "log10_of_the_dilute_rate_constant_from_the_separate_reactants_by_ωB97M-V_L_per_mol_s": 4.9}, {"celsius": 80, "barrier_by_ωB97M-V_kJ_per_mol": 58.1, "log10_of_the_rate_per_second_with_1_mol_per_L_of_etchant": {"ωB97M-V": 4.3, "PBE0-D3(BJ)": 4.4, "r²SCAN-D4": 5.4, "LC-ωPBE-D3(BJ)": 4.5, "ωB97M-V in C-PCM": 3.3}}, {"celsius": 160, "barrier_by_ωB97M-V_kJ_per_mol": 76.8, "log10_of_the_rate_per_second_with_1_mol_per_L_of_etchant": {"ωB97M-V": 3.7, "PBE0-D3(BJ)": 3.8, "r²SCAN-D4": 4.6, "LC-ωPBE-D3(BJ)": 3.9, "ωB97M-V in C-PCM": 2.9}}], "another_path": {"mechanism": "associative: the centre takes a new group, and the bond breaks afterwards", "points": ["the reactants' complex", "saddle 1", "intermediate 1", {"point": "saddle 5", "what": "Between the two ends of its descents, H20 moves from O14 to O4.", "unstable_mode_per_cm": "595i", "that_mode_mostly_changes": ["O4–H20", "O14–H20"], "free_energy_at_25_C_kJ_per_mol": {"ωB97M-V": 36.2, "PBE0-D3(BJ)": 29.0, "r²SCAN-D4": 24.6, "LC-ωPBE-D3(BJ)": 27.4, "ωB97M-V in C-PCM": 42.6}, "energy_without_thermal_terms_by_ωB97M-V_kJ_per_mol": -32.5, "centre": "Si5", "centre's_charge": 2.02, "centre's_neighbours": [{"atoms": "Si5–O4", "group": "O(As), which leaves", "length_ang": 1.777, "bond_order": 0.53, "charge": -0.85, "hydrogen_bonds_accepted": 1}, {"atoms": "Si5–F6", "group": "F", "length_ang": 1.639, "bond_order": 0.59, "charge": -0.59, "hydrogen_bonds_accepted": 0, "angle_from_the_leaving_atom": 88}, {"atoms": "Si5–F7", "group": "F", "length_ang": 1.671, "bond_order": 0.55, "charge": -0.63, "hydrogen_bonds_accepted": 0, "angle_from_the_leaving_atom": 174}, {"atoms": "Si5–F8", "group": "F", "length_ang": 1.632, "bond_order": 0.6, "charge": -0.6, "hydrogen_bonds_accepted": 0, "angle_from_the_leaving_atom": 88}, {"atoms": "Si5–O13", "group": "O(P)", "length_ang": 1.664, "bond_order": 0.63, "charge": -0.98, "hydrogen_bonds_accepted": 0, "angle_from_the_leaving_atom": 94}], "other_changing_bonds": [{"atoms": "O4–H20", "length_ang": 1.219, "bond_order": 0.41}, {"atoms": "O14–H20", "length_ang": 1.199, "bond_order": 0.42}]}, {"point": "intermediate 4", "what": "an adduct", "molecules": "AsSiH₅PO₇F₃ + 3 H₂O", "free_energy_at_25_C_kJ_per_mol": {"ωB97M-V": 34.8, "PBE0-D3(BJ)": 31.6, "r²SCAN-D4": 29.7, "LC-ωPBE-D3(BJ)": 29.5, "ωB97M-V in C-PCM": 42.6}, "energy_without_thermal_terms_by_ωB97M-V_kJ_per_mol": -38.8, "centre": "Si5", "centre's_charge": 2.04, "centre's_neighbours": [{"atoms": "Si5–O4", "group": "OH(As), which leaves", "length_ang": 1.811, "bond_order": 0.48, "charge": -0.79, "hydrogen_bonds_accepted": 0}, {"atoms": "Si5–F6", "group": "F", "length_ang": 1.632, "bond_order": 0.59, "charge": -0.59, "hydrogen_bonds_accepted": 0, "angle_from_the_leaving_atom": 86}, {"atoms": "Si5–F7", "group": "F", "length_ang": 1.662, "bond_order": 0.56, "charge": -0.62, "hydrogen_bonds_accepted": 0, "angle_from_the_leaving_atom": 174}, {"atoms": "Si5–F8", "group": "F", "length_ang": 1.625, "bond_order": 0.61, "charge": -0.59, "hydrogen_bonds_accepted": 0, "angle_from_the_leaving_atom": 87}, {"atoms": "Si5–O13", "group": "O(P)", "length_ang": 1.654, "bond_order": 0.64, "charge": -0.98, "hydrogen_bonds_accepted": 0, "angle_from_the_leaving_atom": 93}]}, {"point": "saddle 6", "what": "Between the two ends of its descents, Si5–O4 breaks.", "unstable_mode_per_cm": "122i", "that_mode_mostly_changes": ["O4–Si5"], "free_energy_at_25_C_kJ_per_mol": {"ωB97M-V": 65.0, "PBE0-D3(BJ)": 58.6, "r²SCAN-D4": 54.6, "LC-ωPBE-D3(BJ)": 64.2, "ωB97M-V in C-PCM": 78.5}, "energy_without_thermal_terms_by_ωB97M-V_kJ_per_mol": -17.6, "centre": "Si5", "centre's_charge": 2.08, "centre's_neighbours": [{"atoms": "Si5–O4", "group": "OH(As), which leaves", "length_ang": 2.328, "bond_order": 0.2, "charge": -0.79, "hydrogen_bonds_accepted": 0}, {"atoms": "Si5–F6", "group": "F", "length_ang": 1.594, "bond_order": 0.64, "charge": -0.57, "hydrogen_bonds_accepted": 0, "angle_from_the_leaving_atom": 78}, {"atoms": "Si5–F7", "group": "F", "length_ang": 1.617, "bond_order": 0.61, "charge": -0.6, "hydrogen_bonds_accepted": 0, "angle_from_the_leaving_atom": 175}, {"atoms": "Si5–F8", "group": "F", "length_ang": 1.592, "bond_order": 0.65, "charge": -0.57, "hydrogen_bonds_accepted": 0, "angle_from_the_leaving_atom": 79}, {"atoms": "Si5–O13", "group": "O(P)", "length_ang": 1.605, "bond_order": 0.74, "charge": -0.99, "hydrogen_bonds_accepted": 0, "angle_from_the_leaving_atom": 84}]}, "the products' complex"], "barrier_at_25_C_kJ_per_mol": {"ωB97M-V": 65.0, "PBE0-D3(BJ)": 58.6, "r²SCAN-D4": 54.6, "LC-ωPBE-D3(BJ)": 64.2, "ωB97M-V in C-PCM": 78.5}}, "other_minima": [{"point": "intermediate 5", "what": "an adduct", "molecules": "AsSiH₆PO₈F₃⁻ + H₃O⁺ + H₂O", "free_energy_at_25_C_kJ_per_mol": {"ωB97M-V": 29.9, "PBE0-D3(BJ)": 30.7, "r²SCAN-D4": 23.0, "LC-ωPBE-D3(BJ)": 23.2, "ωB97M-V in C-PCM": 39.2}, "energy_without_thermal_terms_by_ωB97M-V_kJ_per_mol": -51.7, "centre": "Si5", "centre's_charge": 1.94, "centre's_neighbours": [{"atoms": "Si5–O4", "group": "OH(As), which leaves", "length_ang": 1.88, "bond_order": 0.4, "charge": -0.76, "hydrogen_bonds_accepted": 0}, {"atoms": "Si5–F6", "group": "F", "length_ang": 1.682, "bond_order": 0.53, "charge": -0.64, "hydrogen_bonds_accepted": 0, "angle_from_the_leaving_atom": 179}, {"atoms": "Si5–F7", "group": "F", "length_ang": 1.679, "bond_order": 0.53, "charge": -0.64, "hydrogen_bonds_accepted": 0, "angle_from_the_leaving_atom": 87}, {"atoms": "Si5–F8", "group": "F", "length_ang": 1.689, "bond_order": 0.52, "charge": -0.64, "hydrogen_bonds_accepted": 0, "angle_from_the_leaving_atom": 89}, {"atoms": "Si5–O13", "group": "O(P)", "length_ang": 1.807, "bond_order": 0.48, "charge": -0.98, "hydrogen_bonds_accepted": 0, "angle_from_the_leaving_atom": 87}, {"atoms": "Si5–O14", "group": "OH", "length_ang": 1.769, "bond_order": 0.53, "charge": -0.86, "hydrogen_bonds_accepted": 1, "angle_from_the_leaving_atom": 86}]}], "ways_into_side_wells": [{"from": "intermediate 3", "to": "intermediate 5", "point": "saddle 7", "what": "Between the two ends of its descents, H19 moves from O14 to O9.", "unstable_mode_per_cm": "712i", "that_mode_mostly_changes": ["O14–H19", "O9–H19"], "free_energy_at_25_C_kJ_per_mol": {"ωB97M-V": 31.7, "PBE0-D3(BJ)": 28.7, "r²SCAN-D4": 19.5, "LC-ωPBE-D3(BJ)": 23.2, "ωB97M-V in C-PCM": 45.7}, "energy_without_thermal_terms_by_ωB97M-V_kJ_per_mol": -43.5, "centre": "Si5", "centre's_charge": 1.95, "centre's_neighbours": [{"atoms": "Si5–O4", "group": "OH(As), which leaves", "length_ang": 1.867, "bond_order": 0.41, "charge": -0.76, "hydrogen_bonds_accepted": 0}, {"atoms": "Si5–F6", "group": "F", "length_ang": 1.677, "bond_order": 0.54, "charge": -0.64, "hydrogen_bonds_accepted": 0, "angle_from_the_leaving_atom": 177}, {"atoms": "Si5–F7", "group": "F", "length_ang": 1.671, "bond_order": 0.53, "charge": -0.64, "hydrogen_bonds_accepted": 0, "angle_from_the_leaving_atom": 88}, {"atoms": "Si5–F8", "group": "F", "length_ang": 1.684, "bond_order": 0.52, "charge": -0.64, "hydrogen_bonds_accepted": 0, "angle_from_the_leaving_atom": 89}, {"atoms": "Si5–O13", "group": "O(P)", "length_ang": 1.795, "bond_order": 0.5, "charge": -0.99, "hydrogen_bonds_accepted": 0, "angle_from_the_leaving_atom": 88}, {"atoms": "Si5–O14", "group": "OH", "length_ang": 1.81, "bond_order": 0.47, "charge": -0.78, "hydrogen_bonds_accepted": 1, "angle_from_the_leaving_atom": 85}], "other_changing_bonds": [{"atoms": "O9–H19", "length_ang": 1.188, "bond_order": 0.43}, {"atoms": "O14–H19", "length_ang": 1.222, "bond_order": 0.4}]}], "net_reaction": {"about": "That bond's reaction with the neutral reagent, between separate molecules in the continuum with no explicit water, each at 1 mol/L but for water, which is pure. Against eight measured equilibria, ωB97M-V's net reactions are 28 kJ/mol (109%) too favourable for the four in which HF replaces a borate's OH, and 6 (47%) off on average for the rest.", "smiles": "O=P(O)(O)O + O[As](O)O[Si](F)(F)F >> O=P(O)(O)O[Si](F)(F)F + O[As](O)O", "free_energy_at_25_C_kJ_per_mol": {"ωB97M-V": 22.0, "PBE0-D3(BJ)": 19.0, "r²SCAN-D4": 18.5, "LC-ωPBE-D3(BJ)": 19.8, "CCSD(T)": 18.4, "ωB97M-V in C-PCM": 20.1}, "energy_without_thermal_terms_by_ωB97M-V_kJ_per_mol": 27.7}, "other_saddles_or_held_points": {"about": "These are the structures' own B3LYP-D4 energies, with no thermal terms, above the reactants' complex. None is on the paths above.", "list": [{"between": ["the products' complex", "intermediate 5"], "is_a_saddle": true, "energy_kJ_per_mol": 29.2, "changing_bonds_ang": ["O–Si 2.92"]}]}, "starts_in_the_search": 9856, "doubts": ["Some of these results are doubtful; see the notes after them."], "series": ["SiF₃ bound to a glass's dopant through O, in which what changes is the group that leaves", "SiF₃–OAs(OH)₂ with each etchant"], "structures_ang": {"the separate cluster": ["O -0.667 -0.196 -1.754", "As 0.953 0.480 -1.353", "O 1.578 -1.188 -1.124", "O 0.561 0.790 0.455", "Si -0.602 0.320 1.424", "F -2.008 0.992 1.106", "F -0.264 0.712 2.927", "F -0.859 -1.249 1.426", "H -1.231 0.500 -2.134", "H 2.539 -1.161 -0.973"], "the reactants' complex": ["O 1.088 -1.770 1.556", "As -0.232 -2.906 1.270", "O -1.586 -1.739 1.721", "O -0.438 -2.597 -0.552", "Si 0.297 -2.119 -1.864", "F -0.306 -0.786 -2.480", "F 1.858 -1.882 -1.684", "F 0.162 -3.204 -3.020", "O -0.703 1.991 1.813", "P -0.540 1.313 0.406", "O -0.697 2.500 -0.577", "O -1.804 0.400 0.168", "O 0.735 0.538 0.273", "O 0.564 2.418 -2.777", "O 2.626 1.156 -1.597", "O -0.961 0.185 3.657", "H 0.959 -0.874 1.127", "H -2.412 -2.228 1.887", "H -1.789 -0.447 0.705", "H -0.198 2.463 -1.488", "H -1.728 0.336 4.232", "H 1.412 1.984 -2.488", "H 0.808 3.310 -3.069", "H 2.006 0.889 -0.875", "H 2.890 0.323 -2.017", "H -1.206 -0.584 3.093", "H -0.805 1.329 2.582"], "saddle 1": ["O -1.920 2.399 -1.497", "As -3.198 1.210 -1.157", "O -2.694 0.058 -2.506", "O -2.257 0.342 0.153", "Si -2.117 -1.054 0.925", "F -1.310 -1.063 2.307", "F -2.102 -2.434 0.112", "F -3.607 -1.244 1.570", "O 0.575 1.097 -1.091", "P 0.537 -0.475 -1.115", "O 0.006 -1.033 0.178", "O 1.952 -1.028 -1.458", "O -0.279 -0.853 -2.385", "O 1.226 2.148 1.142", "O 1.734 -0.305 2.226", "O 3.676 -0.927 0.424", "H -1.021 2.000 -1.441", "H -3.374 -0.626 -2.644", "H 0.826 1.532 -0.186", "H -1.234 -0.505 -2.442", "H 2.663 -0.976 -0.712", "H 1.419 1.361 1.709", "H 0.468 2.588 1.558", "H 1.616 -0.632 3.130", "H 1.017 -0.704 1.683", "H 3.109 -0.695 1.201", "H 4.287 -0.181 0.316"], "intermediate 1": ["O 0.303 0.168 -2.423", "As -0.334 -1.530 -1.979", "O 1.241 -2.350 -1.735", "O -0.607 -0.895 -0.317", "Si -0.899 -1.635 1.125", "F -2.406 -1.817 1.722", "F 0.370 -2.137 2.033", "F -1.001 -3.176 0.435", "O -1.331 2.152 2.963", "P -0.948 1.410 1.613", "O -2.187 1.587 0.673", "O 0.287 2.070 1.089", "O -0.795 -0.074 1.982", "O -1.689 1.990 -1.805", "O 1.885 1.052 -0.558", "O 2.666 -1.236 0.424", "H 1.318 0.743 -1.342", "H 1.802 -1.947 -1.031", "H -2.088 1.775 3.445", "H -1.990 1.732 -0.326", "H 0.587 0.200 -3.354", "H -0.995 1.349 -2.092", "H -2.461 1.800 -2.360", "H 1.226 1.476 0.128", "H 2.243 0.207 -0.133", "H 2.193 -1.523 1.226", "H 3.609 -1.390 0.595"], "saddle 2": ["O -1.864 1.281 2.017", "As -2.405 -0.210 1.068", "O -1.233 -1.315 1.939", "O -1.219 -0.044 -0.228", "Si -1.301 0.074 -1.902", "F -0.743 0.613 -3.361", "F -2.233 1.464 -1.797", "F -2.504 -0.933 -2.357", "O 1.848 -2.800 -1.754", "P 1.001 -1.713 -0.973", "O 0.277 -2.560 0.136", "O 1.945 -0.685 -0.438", "O -0.011 -1.150 -1.992", "O 0.752 1.657 -1.175", "O 0.427 2.238 1.320", "O 1.970 0.357 2.043", "H -2.598 1.916 2.085", "H -1.699 -1.872 2.586", "H 1.336 -3.501 -2.195", "H -0.504 1.915 1.584", "H 1.389 0.919 -1.010", "H 1.166 2.239 -1.831", "H 0.502 2.140 0.308", "H -0.288 -2.069 0.807", "H 1.086 1.527 1.689", "H 2.877 0.622 2.262", "H 2.028 -0.109 1.168"], "intermediate 2": ["O -1.816 1.461 1.782", "As -2.158 -0.167 1.008", "O -0.890 -1.128 2.001", "O -0.945 0.032 -0.224", "Si -0.925 0.156 -1.936", "F -0.617 0.409 -3.567", "F -2.053 1.418 -1.943", "F -2.103 -1.001 -2.225", "O 1.858 -2.996 -1.786", "P 1.160 -1.866 -0.918", "O 0.204 -2.691 0.035", "O 2.159 -1.068 -0.133", "O 0.379 -1.099 -1.982", "O 0.473 1.473 -1.645", "O 0.529 2.382 0.882", "O 1.406 0.158 1.919", "H -2.573 1.765 2.311", "H -1.277 -1.528 2.799", "H 2.463 -3.574 -1.290", "H 0.850 3.263 1.131", "H 0.497 2.193 -2.296", "H 0.490 1.881 -0.733", "H -0.390 2.286 1.239", "H -0.180 -2.182 0.800", "H 1.156 1.081 1.581", "H 1.776 -0.348 1.081", "H 0.529 -0.308 2.106"], "saddle 3": ["O -2.098 -2.394 -1.274", "As -1.343 -2.449 0.396", "O 0.378 -2.682 -0.183", "O -1.209 -0.651 0.521", "Si -0.921 0.743 -0.632", "F -0.122 -0.279 -1.679", "F -0.787 2.022 -1.700", "F -1.919 1.653 0.360", "O 2.141 -0.755 0.256", "P 1.698 0.562 1.001", "O 1.406 0.343 2.453", "O 2.931 1.515 0.852", "O 0.529 1.209 0.229", "O -2.504 0.182 -1.570", "O 3.291 2.441 -1.556", "O -1.099 -0.046 2.855", "H -2.815 -3.051 -1.321", "H 0.709 -3.536 0.148", "H 1.446 -1.468 0.122", "H 3.570 1.747 -2.174", "H 3.093 1.860 -0.088", "H -2.544 -0.819 -1.591", "H -3.336 0.494 -1.176", "H 2.428 2.736 -1.891", "H -1.250 -0.318 1.719", "H -1.571 0.778 3.063", "H -0.102 0.164 2.859"], "intermediate 3": ["O 2.733 -0.089 -0.350", "As 2.155 0.990 -1.667", "O 2.826 2.402 -0.803", "O 0.376 1.259 -0.953", "Si -1.130 0.187 -1.191", "F -0.155 -0.832 -2.116", "F -2.496 -0.745 -1.389", "F -1.518 1.132 -2.517", "O 1.137 0.111 1.784", "P -0.059 -0.911 1.626", "O -0.955 -0.804 2.807", "O 0.560 -2.361 1.535", "O -0.753 -0.666 0.281", "O -2.015 1.425 -0.148", "O 1.634 -2.535 -0.891", "O -3.084 0.676 2.023", "H 2.534 -1.032 -0.586", "H 2.778 3.195 -1.367", "H 1.800 0.092 1.035", "H 0.387 1.798 -0.141", "H 0.993 -2.552 0.650", "H -2.577 2.060 -0.622", "H -2.482 1.138 0.736", "H 0.947 -2.151 -1.473", "H 1.955 -3.341 -1.325", "H -2.361 0.132 2.435", "H -3.229 1.421 2.628"], "saddle 4": ["O -0.508 2.794 0.654", "As -1.353 1.969 -0.717", "O -2.457 0.991 0.389", "O -0.091 0.646 -0.839", "Si 0.637 -0.696 1.587", "F 1.073 -1.867 0.506", "F -0.014 0.652 2.336", "F 0.951 -1.527 2.936", "O 2.458 1.056 -1.043", "P 2.806 1.280 0.480", "O 4.260 1.282 0.723", "O 2.174 2.668 0.896", "O 2.058 0.165 1.269", "O -1.047 -1.104 1.211", "O -1.687 -2.808 -0.525", "O -0.775 -1.305 -2.616", "H -0.535 2.238 1.461", "H -3.301 0.802 -0.057", "H 1.464 0.943 -1.159", "H -0.364 -0.045 -1.500", "H 1.201 2.782 0.703", "H -1.261 -1.856 0.515", "H -1.669 -0.336 1.012", "H -1.217 -3.654 -0.456", "H -1.366 -2.389 -1.361", "H -1.428 -1.046 -3.287", "H -0.011 -1.634 -3.117"], "the products' complex": ["O -0.346 2.635 0.634", "As -1.478 2.153 -0.709", "O -2.308 0.745 0.146", "O -0.291 1.059 -1.536", "Si 0.524 -0.648 2.236", "F 1.256 -2.084 1.808", "F -0.369 0.739 2.644", "F 0.469 -1.113 3.790", "O 1.929 0.054 -0.713", "P 2.602 0.772 0.510", "O 4.054 0.526 0.584", "O 2.277 2.311 0.394", "O 1.833 0.283 1.790", "O -0.697 -0.992 1.087", "O -0.558 -2.591 -0.792", "O -1.326 -1.030 -2.915", "H -0.434 2.038 1.411", "H -3.092 1.041 0.641", "H 1.037 0.443 -1.016", "H -0.739 0.387 -2.116", "H 1.295 2.524 0.428", "H -0.590 -1.716 0.302", "H -1.381 -0.285 0.800", "H 0.348 -2.901 -0.953", "H -0.814 -2.078 -1.600", "H -2.283 -1.047 -3.080", "H -0.915 -1.225 -3.773"], "saddle 5": ["O 2.316 -0.428 -0.633", "As 1.664 0.520 -2.055", "O 2.346 2.082 -1.517", "O -0.032 0.790 -1.326", "Si -1.392 -0.353 -1.350", "F -0.612 -1.169 -2.539", "F -2.695 -1.383 -1.528", "F -2.388 0.926 -1.531", "O 0.880 0.050 1.469", "P -0.370 -0.888 1.572", "O -1.229 -0.480 2.707", "O 0.129 -2.371 1.726", "O -1.136 -0.868 0.211", "O -0.283 2.678 0.163", "O 1.535 -3.066 -0.422", "O -1.979 2.116 2.067", "H 2.124 -1.396 -0.726", "H 2.192 2.264 -0.572", "H 1.496 -0.108 0.677", "H -0.155 1.747 -0.582", "H 0.662 -2.709 0.944", "H -0.631 3.437 -0.334", "H -2.891 2.094 1.735", "H 0.977 -3.417 -1.137", "H 2.229 -3.732 -0.287", "H -1.796 1.197 2.377", "H -0.960 2.467 0.893"], "intermediate 4": ["O 2.333 -0.434 -0.621", "As 1.732 0.475 -2.071", "O 2.386 2.050 -1.565", "O -0.021 0.775 -1.363", "Si -1.424 -0.369 -1.342", "F -0.635 -1.180 -2.518", "F -2.728 -1.387 -1.504", "F -2.384 0.927 -1.545", "O 0.869 0.067 1.474", "P -0.374 -0.879 1.577", "O -1.228 -0.492 2.722", "O 0.131 -2.361 1.703", "O -1.149 -0.835 0.220", "O -0.280 2.749 0.198", "O 1.549 -3.050 -0.435", "O -2.068 2.106 2.135", "H 2.136 -1.405 -0.700", "H 2.272 2.233 -0.614", "H 1.490 -0.091 0.691", "H -0.107 1.603 -0.732", "H 0.668 -2.690 0.919", "H -0.629 3.523 -0.270", "H -2.968 2.053 1.778", "H 0.999 -3.390 -1.161", "H 2.238 -3.721 -0.297", "H -1.852 1.187 2.418", "H -0.954 2.534 0.901"], "saddle 6": ["O 2.039 -0.755 -0.637", "As 1.907 1.010 -1.267", "O 2.428 1.860 0.208", "O 0.113 1.054 -1.039", "Si -1.620 0.484 -2.485", "F -0.347 0.318 -3.428", "F -2.769 0.197 -3.585", "F -2.022 1.977 -2.104", "O -0.071 -2.314 -1.249", "P -1.445 -1.930 -0.554", "O -2.425 -3.021 -0.776", "O -1.211 -1.465 0.870", "O -1.946 -0.630 -1.376", "O 1.146 -1.234 1.748", "O -1.208 1.211 1.312", "O 1.128 1.205 2.567", "H 2.884 -1.148 -0.921", "H 1.961 1.614 1.045", "H 0.708 -1.723 -1.055", "H -0.237 1.199 -0.119", "H 0.160 -1.372 1.443", "H 1.632 -1.081 0.872", "H 1.176 -0.330 2.214", "H -1.412 0.247 1.230", "H -2.054 1.682 1.292", "H 1.297 1.545 3.459", "H 0.186 1.402 2.336"], "intermediate 5": ["O 0.434 -1.467 -3.063", "As 0.397 0.238 -2.489", "O 1.853 -0.130 -1.454", "O -0.937 -0.085 -1.193", "Si -1.539 1.272 -0.039", "F -2.048 2.473 1.021", "F -2.803 0.245 0.368", "F -2.422 1.925 -1.322", "O 1.521 1.848 1.328", "P 0.712 0.720 2.064", "O 0.335 1.280 3.505", "O 1.518 -0.517 2.308", "O -0.565 0.474 1.258", "O -0.102 2.168 -0.551", "O 1.619 -2.028 0.292", "O -0.902 -2.586 -0.184", "H -0.177 -1.572 -3.813", "H 2.114 0.663 -0.951", "H 0.979 2.145 0.499", "H -0.966 -1.019 -0.844", "H 1.600 -1.462 1.168", "H -0.302 3.042 -0.915", "H -1.464 -2.727 0.596", "H 1.759 -1.335 -0.441", "H 0.678 -2.360 0.151", "H -1.110 -3.310 -0.797", "H -0.183 2.104 3.497"], "saddle 7": ["O 0.539 -1.421 -2.997", "As 0.521 0.268 -2.394", "O 1.938 -0.125 -1.327", "O -0.838 -0.037 -1.104", "Si -1.626 1.243 0.002", "F -2.266 2.426 1.003", "F -2.827 0.131 0.343", "F -2.464 1.835 -1.333", "O 1.546 1.641 1.008", "P 0.742 0.722 1.962", "O 0.597 1.445 3.378", "O 1.408 -0.589 2.265", "O -0.669 0.563 1.361", "O -0.221 2.283 -0.463", "O 1.598 -2.129 0.304", "O -0.933 -2.586 -0.242", "H -0.025 -1.494 -3.786", "H 2.072 0.585 -0.663", "H 0.757 2.100 0.247", "H -0.911 -0.985 -0.800", "H 1.534 -1.540 1.176", "H -0.423 3.220 -0.604", "H -1.508 -2.748 0.524", "H 1.791 -1.439 -0.415", "H 0.658 -2.435 0.115", "H -1.170 -3.258 -0.901", "H 0.179 2.323 3.342"]}, "notes_on_the_results": {"doubts": ["For saddle 3: a further imaginary mode of 134i cm⁻¹ remained, though it was pushed along that mode and relaxed again."]}, "run_times": ["search by a learned potential (OrbMol-v2) plus a model of solvation (27 atoms): 1,000 s on 32 vCPUs (Intel Xeon).", "convergence of saddles, with the descents to their ends, by B3LYP-D4 in C-PCM water, in PySCF, 9 runs (27 atoms): 482 to 1,469 s each on 16 vCPUs (AMD EPYC, Intel Xeon).", "relaxation of the lowest candidates by B3LYP-D4 in C-PCM water, in PySCF, 9 runs (27 atoms): 65 to 907 s each on 16 vCPUs (AMD EPYC, Intel Xeon).", "vibrations by B3LYP-D4 in C-PCM water, in PySCF, 15 runs (27 atoms): 701 to 1,642 s each on 32 vCPUs (AMD EPYC, Intel Xeon).", "def2-TZVPD single points in PySCF, in four functionals in SMD water, and in ωB97M-V also in C-PCM and a vacuum, 17 runs (27 atoms): 871 to 1,272 s each on 8 vCPUs (AMD EPYC, Intel Xeon).", "search by a learned potential (OrbMol-v2) plus a model of solvation, 3 runs (7 to 10 atoms): 149 to 242 s each on 4 vCPUs (AMD EPYC).", "relaxation of the lowest candidates by B3LYP-D4 in C-PCM water, in PySCF, 6 runs (7 to 17 atoms): 66 to 437 s each on 4 vCPUs (AMD EPYC, Intel Xeon).", "vibrations by B3LYP-D4 in C-PCM water, in PySCF, 3 runs (7 to 10 atoms): 56 to 276 s each on 4 vCPUs (AMD EPYC, Intel Xeon).", "search by a learned potential (OrbMol-v2) plus a model of solvation, 3 runs (11 to 17 atoms): 78 to 428 s each on 16 vCPUs (AMD EPYC, Intel Xeon).", "vibrations by B3LYP-D4 in C-PCM water, in PySCF, 3 runs (11 to 17 atoms): 85 to 213 s each on 16 vCPUs (AMD EPYC).", "def2-TZVPD single points in PySCF, in four functionals in SMD water, and in ωB97M-V also in C-PCM and a vacuum, 6 runs (7 to 17 atoms): 75 to 293 s each on 4 vCPUs (AMD EPYC, Intel Xeon)."]}